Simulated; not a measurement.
{"formula": "Mn3Al9Si", "space_group": "P6_3/mmc", "property": "lattice thermal conductivity", "of": {"temperature_K": 300}, "method": {"name": "the phonons' Boltzmann equation with three-phonon, four-phonon and isotope scattering but none by electrons or spins, and wave-like tunnelling between branches, on forces from r²SCAN", "program": "The DFT code, phono3py 4.13 and FourPhonon 1.3, with our own scripts for the force constants", "known_error": "In our test on six metals, against the lattice's part in published calculations that have the electrons' scattering, three came within 15% and three were about 2 to 4 times too high, and four carbides and nitrides that we checked for their high values were 4 to 9 times too high."}, "notes": ["The crystal is taken as perfectly ordered, and any mixing of its elements on one kind of site, as in a solid solution, would usually lower the conductivity, and greatly if their masses differ widely.", "The conductivity is a mean over directions, for the perfect lattice as it is at 0 K, whether or not that survives to this temperature.", "The force constants were fitted to the forces in 46 randomly displaced supercells, without the long-range forces of Born charges, which need a gap.", "The forces are those of its ferromagnetic order at 0 K. Heat that the spins carry is left out, and so is their scattering of phonons.", "In r²SCAN the crystal has no gap, or one of under 0.1 eV. Heat that electrons carry, which is most of a good metal's, is left out, and so is their scattering of phonons. In our test, InAs, InSb and black phosphorus, whose calculated gaps are under 0.1 eV, came within 13% of their measured conductivities. Cu, TiC and θ-TaN came within 15% of the lattice's part in published calculations that have that scattering, but W was 4 times as high. Al was about 2 to 3.5 times as high as published even without it.", "The strongest bonds set the cubic forces' share, which says little of a loosely held atom.", "The carriers' medians are weighted by the heat that each mode carries, and that of the free path needn't be the product of the other two. These medians follow whichever modes still carry the heat, so more scattering can raise them.", "Branches are counted from the lowest at each wavevector.", "The phonons' mesh has 245 wavevectors, and a listed mode's share of the heat is that of all its equivalent wavevectors together. The modes nearest Γ also stand for the longer waves that the mesh misses, so their shares, and those of the lowest frequencies, depend on the mesh.", "Tunnelling between branches is in the conductivity, and is left out of the shares of the heat and of the medians. Tunnelling isn't calculated again for any figure in grains, with one isotope or without four-phonon scattering.", "The grains' walls are taken to scatter every phonon.", "The heat capacity and the diffusivity too are the vibrations' alone.", "The supercells' electrons are smeared by 0.2 eV, which weakens any anomaly that comes from the Fermi surface.", "Wavevectors q are in the reciprocal axes of the conventional cell.", "The remaining notes are on the crystal's structure and ground state.", "r²SCAN can give a metal moments that are too large, or that the real one lacks, and can choose the wrong order."], "structure": {"cell": {"a": 7.467, "c": 7.682}, "sites": [["Mn", "6h", 0.1166, 0.2332, 0.25], ["Al", "6h", 0.4573, 0.9146, 0.25], ["Al", "12k", 0.2025, 0.405, 0.5619], ["Si", "2a", 0, 0, 0]], "relaxed_in": "r²SCAN", "starting_structure": "a calculated one from the Materials Project"}, "values": {"conductivity_W_per_m_K": 7.3, "conductivity_by_axis_W_per_m_K": {"a": 6.8, "b": 6.8, "c": 8.2}, "isotopically_pure_conductivity_W_per_m_K": 7.3, "conductivity_in_100_nm_grains_W_per_m_K": 5.3, "lattice_thermal_diffusivity_mm2_per_s": 2.9, "isochoric_heat_capacity_MJ_per_m3_K": 2.54, "heat_carriers": {"median_free_path_nm": 28, "median_speed_km_per_s": 4.1, "median_lifetime_ps": 6.3, "percent_of_heat_capacity_that_carries_half_the_heat": 1.0}, "frequency_below_which_heat_is_carried_cm-1": {"50%": 96, "90%": 227}, "percent_of_heat_by_frequency_cm-1": {"0 to 50": 10, "50 to 100": 41, "100 to 150": 22, "150 to 200": 13, "200 to 250": 7, "250 to 300": 6, "over 300": 1}, "percent_of_heat_by_branch": {"1": 19, "2": 19, "3": 27, "4": 3, "5": 6, "6": 1, "7 to 78": 25}, "modes_that_carry_the_most_heat": [{"branch": 3, "at": "q = (1/7, 0, 0)", "equivalent_wavevectors": 6, "frequency_cm-1": 57, "speed_km_per_s": 7.5, "lifetime_ps": 20, "percent_of_heat": 7.2}, {"branch": 3, "at": "q = (1/7, 0, 1/5)", "equivalent_wavevectors": 12, "frequency_cm-1": 84, "speed_km_per_s": 6.9, "lifetime_ps": 9.6, "percent_of_heat": 6.0}, {"branch": 2, "at": "q = (1/7, 0, 0)", "equivalent_wavevectors": 6, "frequency_cm-1": 33, "speed_km_per_s": 4.5, "lifetime_ps": 30, "percent_of_heat": 3.8}, {"branch": 1, "at": "q = (1/7, 0, 1/5)", "equivalent_wavevectors": 12, "frequency_cm-1": 51, "speed_km_per_s": 4.3, "lifetime_ps": 14, "percent_of_heat": 3.4}, {"branch": 2, "at": "q = (1/7, 0, 1/5)", "equivalent_wavevectors": 12, "frequency_cm-1": 53, "speed_km_per_s": 4.5, "lifetime_ps": 13, "percent_of_heat": 3.3}, {"branch": 1, "at": "q = (1/7, 0, 0)", "equivalent_wavevectors": 6, "frequency_cm-1": 33, "speed_km_per_s": 4.4, "lifetime_ps": 25, "percent_of_heat": 3.0}, {"branch": 3, "at": "q = (0, 0, 1/5)", "equivalent_wavevectors": 2, "frequency_cm-1": 65, "speed_km_per_s": 7.2, "lifetime_ps": 18, "percent_of_heat": 2.8}, {"branch": 3, "at": "q = (1/7, 1/7, 1/5)", "equivalent_wavevectors": 12, "frequency_cm-1": 111, "speed_km_per_s": 6.3, "lifetime_ps": 7.2, "percent_of_heat": 2.8}], "heat_capacity_weighted_anharmonic_linewidth_percent_of_frequency": 0.72, "cubic_forces_at_classical_thermal_displacements_percent_of_harmonic": 15, "four_phonon_percent_of_heat_carrying_phonons_scattering": 6, "tunnelling_percent_of_conductivity": 6}, "ground_state": {"method": "r²SCAN", "program": "dft", "energy_above_hull_meV_per_atom": 0, "magnetic_order": "ferromagnetic"}, "notes_on_the_results": {"notes": ["The conductivity would be 7% higher without four-phonon scattering, and unchanged in the relaxation-time approximation.", "Our own correction for the longest sound waves, which phono3py's mesh samples poorly, gives 13% of the conductivity.", "A separate calculation of its harmonic spectrum, by frozen waves, found no imaginary mode at its own wavevectors."]}, "run_times": {"this_property": ["Drawing of randomly displaced supercells: 2 s on 4 vCPUs (AMD EPYC).", "r²SCAN single point, 48 runs (spin-polarised): from 3.8 min (78 atoms, 24 k-points) to 38 min (130 atoms, 18 k-points) on 16 vCPUs, summing to 10 h.", "r²SCAN single point, 2 runs (130 atoms, 32 k-points, spin-polarised): 15 to 19 min each on 32 vCPUs.", "phono3py and FourPhonon, phonon Boltzmann transport with three-phonon scattering and randomly sampled four-phonon processes, after a fit of force constants to given forces (26 atoms, 245 three-phonon q-points): 2.3 min on 16 vCPUs (AMD EPYC).", "Together these used 180 vCPU-hours."]}}